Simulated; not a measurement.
{"formula": "CsNiBr4", "space_group": "C2/m", "property": "band gap", "method": {"name": "HSE06, without phonons or spin–orbit coupling", "program": "dft", "known_error": "In our tests HSE06 left no gap in two magnets that are measured to have one of about 1 eV or more."}, "notes": ["The calculation keeps the crystal's symmetry, so it could miss a gap that needs orbitals or charges to order, or atoms to pair.", "The remaining notes are on the crystal's structure and ground state.", "r²SCAN+U+rVV10 can choose the wrong magnetic order, or give one to a crystal that really has none."], "caution": "The crystal's structure or ground state is in some doubt; see the notes after the results.", "values": {"band_gap_eV": 0.0, "sizes_of_the_largest_moments_within_atomic_spheres_μB": {"Ni": 1.37, "Br": 0.15}}, "structure": {"cell": {"a": 18.164, "b": 7.042, "c": 6.22, "beta": 106.82}, "sites": [["Cs", "4i", 0.1943, 0, 0.2109], ["Ni", "4i", 0.4254, 0, 0.1347], ["Br", "4g", 0, 0.2638, 0], ["Br", "4i", 0.3092, 0, 0.8111], ["Br", "8j", 0.111, 0.2549, 0.6516]], "relaxed_in": "r²SCAN+U+rVV10 (U = 2.4 eV on Ni)", "starting_structure": "a calculated one from the Alexandria database"}, "ground_state": {"method": "r²SCAN+U+rVV10", "program": "dft", "energy_above_hull_meV_per_atom": 157, "band_gap_eV": 0.0, "magnetic_order": "antiferromagnetic", "kind_of_order_is_decided_in_this_method": false}, "notes_on_the_results": {"notes": ["The valence and conduction bands overlap, by at least 0.43 eV.", "The remaining notes are on the crystal's structure and ground state.", "The crystal's relaxation moved far from the starting structure.", "The magnetic order is undecided, since the lowest states are too close to rank with confidence.", "The crystal comes out as a metal with its U, which suits insulators: a U favours moments, and an order of charges or orbitals that would open a gap can be missed."]}, "run_times": {"this_property": ["HSE06 single point with band energies, 2 runs (24 atoms, 16 k-points, bands at 8 k-points, spin-polarised): 61 to 88 s each on 32 vCPUs (Intel Xeon).", "PBEsol+U single point, 2 runs (24 atoms, 4 k-points, spin-polarised): 16 to 26 s each on 4 vCPUs (Intel Xeon).", "PBEsol+U search for the lowest filling of the orbitals (24 atoms, 4 k-points, spin-polarised, light settings): 23 s on 4 vCPUs (Intel Xeon).", "Together these used 84 vCPU-minutes."]}}